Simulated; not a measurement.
{"series": "a molecule that passivates one dangling bond and frees an H atom (at H139, a dangling bond on Si, backed by three O) in a stack of SiO₂ on Si(001), by the molecule", "what_changes": "the molecule", "about": "These values are gathered from the members' own records, and the series may have further members that aren't given here. A pair of members is compared in the methods that have both. The methods disagree on it if two put it in opposite orders, each by more than any stated margin, and it's otherwise too close to tell if one is within that margin. Signs are counted likewise. A percentage is null where the mean size is within the margin. Agreement between methods doesn't show that they're right.", "quantities": [{"quantity": "the barrier from the start, in eV", "methods_and_checks": ["Plane-wave PAW DFT, with waves that fade out about a cutoff of 510 eV and end at 561, the one k-point (¼, ¼, ¼) and 0.01 eV of Gaussian smearing. A learned potential proposed each route, and r²SCAN and HSE06 each relaxed its ends and its elastic band, unless a member's note says otherwise. The other hybrids are single points on HSE06's path, and the other functionals on r²SCAN's. Each member has its own lowest route, so the partner atoms can differ, as well as what the series changes. A route has a start and an end. Each is this route's own local minimum, with the reactants or the products side by side, and their lowest form can lie well under it. A site alone was relaxed once from the clean stack's structure, with no search for lower forms. Against 10 measured activation energies of H₂'s reaction with dangling bonds and of the H's loss, with zero-point terms, HSE06 was 0.35 eV off on average (16% of their size). That missed our marks, but beat predicting no change between like cases. The others' mean misses were: HISS 0.36 eV (17%), r²SCAN 0.39 eV (18%). At the Si and Ge of a channel, its barriers counted from H₂ in the gas were on average 0.33 eV too low (21%), and its energies to free an H atom 0.48 eV too high (18%). Some of the measured barriers count from H₂ dissolved in the oxide, which could move that first error by 0.1 eV (6%) either way. Those are all in Si, SiGe, SiC or SiO₂, and no other material's, passivant's or step's energy was checked."], "members": [{"member": "HCl", "HSE06": 0.48, "HISS": 0.59, "LC-ωPBE": 0.72, "r²SCAN": 0.45, "r²SCAN+rVV10": 0.46, "RPBE": 0.39}, {"member": "HF", "note": "In r²SCAN another route's end, with the products placed otherwise, lies 0.74 eV under this one's, so the barrier from there is that much higher.", "HSE06": 0.94, "HISS": 1.03, "LC-ωPBE": 0.93, "r²SCAN": 0.85, "r²SCAN+rVV10": 0.86, "RPBE": 0.8}, {"member": "H₂", "note": "In r²SCAN the program warned that an end may lie above its minimum, which would make the barrier from it too low. In r²SCAN another route's end, with the products placed otherwise, lies 0.54 eV under this one's, so the barrier from there is that much higher.", "HSE06": 0.46, "HISS": 0.48, "LC-ωPBE": 0.53, "r²SCAN": 0.45, "r²SCAN+rVV10": 0.46, "RPBE": 0.56}], "agreement": {"margin": 0.05, "all methods": {"on_each_member's_sign": {"agree": 3, "disagree": 0}, "on_each_pair's_order": {"agree": 2, "disagree": 1}}, "HISS against HSE06": {"on_each_member's_sign": {"agree": 3, "disagree": 0}, "on_each_pair's_order": {"agree": 2, "disagree": 0, "too_close_to_tell": 1}, "mean_difference": 0.0733, "mean_absolute_difference_as_percent_of_the_mean_size": 11.7, "mean_absolute_difference_in_changes_between_members_as_percent_of_their_mean_size": 18.8}, "LC-ωPBE against HSE06": {"on_each_member's_sign": {"agree": 3, "disagree": 0}, "on_each_pair's_order": {"agree": 2, "disagree": 0, "too_close_to_tell": 1}, "mean_difference": 0.1, "mean_absolute_difference_as_percent_of_the_mean_size": 17.0, "mean_absolute_difference_in_changes_between_members_as_percent_of_their_mean_size": 52.1}, "r²SCAN against HSE06": {"on_each_member's_sign": {"agree": 3, "disagree": 0}, "on_each_pair's_order": {"agree": 2, "disagree": 0, "too_close_to_tell": 1}, "mean_difference": -0.0433, "mean_absolute_difference_as_percent_of_the_mean_size": 6.9, "mean_absolute_difference_in_changes_between_members_as_percent_of_their_mean_size": 16.7}, "r²SCAN+rVV10 against HSE06": {"on_each_member's_sign": {"agree": 3, "disagree": 0}, "on_each_pair's_order": {"agree": 2, "disagree": 0, "too_close_to_tell": 1}, "mean_difference": -0.0333, "mean_absolute_difference_as_percent_of_the_mean_size": 5.3, "mean_absolute_difference_in_changes_between_members_as_percent_of_their_mean_size": 16.7}, "RPBE against HSE06": {"on_each_member's_sign": {"agree": 3, "disagree": 0}, "on_each_pair's_order": {"agree": 2, "disagree": 0, "too_close_to_tell": 1}, "mean_difference": -0.0433, "mean_absolute_difference_as_percent_of_the_mean_size": 17.6, "mean_absolute_difference_in_changes_between_members_as_percent_of_their_mean_size": 50.0}}}, {"quantity": "the reverse barrier, in eV", "methods_and_checks": ["Plane-wave PAW DFT, with waves that fade out about a cutoff of 510 eV and end at 561, the one k-point (¼, ¼, ¼) and 0.01 eV of Gaussian smearing. A learned potential proposed each route, and r²SCAN and HSE06 each relaxed its ends and its elastic band, unless a member's note says otherwise. The other hybrids are single points on HSE06's path, and the other functionals on r²SCAN's. Each member has its own lowest route, so the partner atoms can differ, as well as what the series changes. A route has a start and an end. Each is this route's own local minimum, with the reactants or the products side by side, and their lowest form can lie well under it. A site alone was relaxed once from the clean stack's structure, with no search for lower forms. Against 10 measured activation energies of H₂'s reaction with dangling bonds and of the H's loss, with zero-point terms, HSE06 was 0.35 eV off on average (16% of their size). That missed our marks, but beat predicting no change between like cases. The others' mean misses were: HISS 0.36 eV (17%), r²SCAN 0.39 eV (18%). At the Si and Ge of a channel, its barriers counted from H₂ in the gas were on average 0.33 eV too low (21%), and its energies to free an H atom 0.48 eV too high (18%). Some of the measured barriers count from H₂ dissolved in the oxide, which could move that first error by 0.1 eV (6%) either way. Those are all in Si, SiGe, SiC or SiO₂, and no other material's, passivant's or step's energy was checked."], "members": [{"member": "HCl", "HSE06": 0.81, "HISS": 1.01, "LC-ωPBE": 1.09, "r²SCAN": 0.75, "r²SCAN+rVV10": 0.75, "RPBE": 0.5}, {"member": "HF", "note": "In r²SCAN another route's end, with the products placed otherwise, lies 0.74 eV under this one's, so the barrier from there is that much higher.", "HSE06": 1.68, "HISS": 1.91, "LC-ωPBE": 1.78, "r²SCAN": 1.61, "r²SCAN+rVV10": 1.62, "RPBE": 1.37}, {"member": "H₂", "note": "In r²SCAN the program warned that an end may lie above its minimum, which would make the barrier from it too low. In r²SCAN another route's end, with the products placed otherwise, lies 0.54 eV under this one's, so the barrier from there is that much higher.", "HSE06": 0.19, "HISS": 0.29, "LC-ωPBE": 0.31, "r²SCAN": 0.11, "r²SCAN+rVV10": 0.11, "RPBE": 0.06}, {"member": "H₂O", "note": "In HSE06 and r²SCAN the step between the relaxed ends differs from its name, as Si138–O259 is bonded at both ends. In HSE06 and r²SCAN the H that is given off ends bonded to Si130, and not as a free atom.", "HSE06": 1.66, "HISS": 1.81, "LC-ωPBE": 1.81, "r²SCAN": 1.57, "r²SCAN+rVV10": 1.54, "RPBE": 1.51}, {"member": "NH₃", "note": "In HSE06 and r²SCAN the step between the relaxed ends differs from its name, as Si138–N259 is bonded at both ends. In r²SCAN another route's end, with the products placed otherwise, lies 0.15 eV under this one's, so the barrier from there is that much higher.", "HSE06": 0.34, "HISS": 0.49, "LC-ωPBE": 0.51, "r²SCAN": 0.21, "r²SCAN+rVV10": 0.21, "RPBE": 0.12}], "agreement": {"margin": 0.05, "all methods": {"on_each_member's_sign": {"agree": 5, "disagree": 0}, "on_each_pair's_order": {"agree": 9, "disagree": 1}}, "HISS against HSE06": {"on_each_member's_sign": {"agree": 5, "disagree": 0}, "on_each_pair's_order": {"agree": 9, "disagree": 0, "too_close_to_tell": 1}, "mean_difference": 0.166, "mean_absolute_difference_as_percent_of_the_mean_size": 17.7, "mean_absolute_difference_in_changes_between_members_as_percent_of_their_mean_size": 7.2}, "LC-ωPBE against HSE06": {"on_each_member's_sign": {"agree": 5, "disagree": 0}, "on_each_pair's_order": {"agree": 9, "disagree": 0, "too_close_to_tell": 1}, "mean_difference": 0.164, "mean_absolute_difference_as_percent_of_the_mean_size": 17.5, "mean_absolute_difference_in_changes_between_members_as_percent_of_their_mean_size": 9.5}, "r²SCAN against HSE06": {"on_each_member's_sign": {"agree": 5, "disagree": 0}, "on_each_pair's_order": {"agree": 9, "disagree": 0, "too_close_to_tell": 1}, "mean_difference": -0.086, "mean_absolute_difference_as_percent_of_the_mean_size": 9.2, "mean_absolute_difference_in_changes_between_members_as_percent_of_their_mean_size": 3.7}, "r²SCAN+rVV10 against HSE06": {"on_each_member's_sign": {"agree": 5, "disagree": 0}, "on_each_pair's_order": {"agree": 9, "disagree": 0, "too_close_to_tell": 1}, "mean_difference": -0.09, "mean_absolute_difference_as_percent_of_the_mean_size": 9.6, "mean_absolute_difference_in_changes_between_members_as_percent_of_their_mean_size": 4.7}, "RPBE against HSE06": {"on_each_member's_sign": {"agree": 5, "disagree": 0}, "on_each_pair's_order": {"agree": 9, "disagree": 0, "too_close_to_tell": 1}, "mean_difference": -0.224, "mean_absolute_difference_as_percent_of_the_mean_size": 23.9, "mean_absolute_difference_in_changes_between_members_as_percent_of_their_mean_size": 12.1}}}, {"quantity": "the reaction energy, in eV", "methods_and_checks": ["Plane-wave PAW DFT, with waves that fade out about a cutoff of 510 eV and end at 561, the one k-point (¼, ¼, ¼) and 0.01 eV of Gaussian smearing. A learned potential proposed each route, and r²SCAN and HSE06 each relaxed its ends and its elastic band, unless a member's note says otherwise. The other hybrids are single points on HSE06's path, and the other functionals on r²SCAN's. Each member has its own lowest route, so the partner atoms can differ, as well as what the series changes. A route has a start and an end. Each is this route's own local minimum, with the reactants or the products side by side, and their lowest form can lie well under it. A site alone was relaxed once from the clean stack's structure, with no search for lower forms. Against 10 measured activation energies of H₂'s reaction with dangling bonds and of the H's loss, with zero-point terms, HSE06 was 0.35 eV off on average (16% of their size). That missed our marks, but beat predicting no change between like cases. The others' mean misses were: HISS 0.36 eV (17%), r²SCAN 0.39 eV (18%). At the Si and Ge of a channel, its barriers counted from H₂ in the gas were on average 0.33 eV too low (21%), and its energies to free an H atom 0.48 eV too high (18%). Some of the measured barriers count from H₂ dissolved in the oxide, which could move that first error by 0.1 eV (6%) either way. Those are all in Si, SiGe, SiC or SiO₂, and no other material's, passivant's or step's energy was checked."], "members": [{"member": "HCl", "HSE06": -0.33, "HISS": -0.41, "LC-ωPBE": -0.37, "r²SCAN": -0.3, "r²SCAN+rVV10": -0.29, "RPBE": -0.11}, {"member": "HF", "note": "In r²SCAN another route's end, with the products placed otherwise, lies 0.74 eV under this one's, so the barrier from there is that much higher.", "HSE06": -0.74, "HISS": -0.88, "LC-ωPBE": -0.85, "r²SCAN": -0.76, "r²SCAN+rVV10": -0.76, "RPBE": -0.58}, {"member": "H₂", "note": "In r²SCAN the program warned that an end may lie above its minimum, which would make the barrier from it too low. In r²SCAN another route's end, with the products placed otherwise, lies 0.54 eV under this one's, so the barrier from there is that much higher.", "HSE06": 0.26, "HISS": 0.2, "LC-ωPBE": 0.22, "r²SCAN": 0.35, "r²SCAN+rVV10": 0.34, "RPBE": 0.5}], "agreement": {"margin": 0.05, "all methods": {"on_each_member's_sign": {"agree": 3, "disagree": 0}, "on_each_pair's_order": {"agree": 3, "disagree": 0}}, "HISS against HSE06": {"on_each_member's_sign": {"agree": 3, "disagree": 0}, "on_each_pair's_order": {"agree": 3, "disagree": 0}, "mean_difference": -0.0933, "mean_absolute_difference_as_percent_of_the_mean_size": 21.1, "mean_absolute_difference_in_changes_between_members_as_percent_of_their_mean_size": 8.0}, "LC-ωPBE against HSE06": {"on_each_member's_sign": {"agree": 3, "disagree": 0}, "on_each_pair's_order": {"agree": 3, "disagree": 0}, "mean_difference": -0.0633, "mean_absolute_difference_as_percent_of_the_mean_size": 14.3, "mean_absolute_difference_in_changes_between_members_as_percent_of_their_mean_size": 7.0}, "r²SCAN against HSE06": {"on_each_member's_sign": {"agree": 3, "disagree": 0}, "on_each_pair's_order": {"agree": 3, "disagree": 0}, "mean_difference": 0.0333, "mean_absolute_difference_as_percent_of_the_mean_size": 10.5, "mean_absolute_difference_in_changes_between_members_as_percent_of_their_mean_size": 11.0}, "r²SCAN+rVV10 against HSE06": {"on_each_member's_sign": {"agree": 3, "disagree": 0}, "on_each_pair's_order": {"agree": 3, "disagree": 0}, "mean_difference": 0.0333, "mean_absolute_difference_as_percent_of_the_mean_size": 10.5, "mean_absolute_difference_in_changes_between_members_as_percent_of_their_mean_size": 10.0}, "RPBE against HSE06": {"on_each_member's_sign": {"agree": 3, "disagree": 0}, "on_each_pair's_order": {"agree": 3, "disagree": 0}, "mean_difference": 0.207, "mean_absolute_difference_as_percent_of_the_mean_size": 46.6, "mean_absolute_difference_in_changes_between_members_as_percent_of_their_mean_size": 8.0}}}, {"quantity": "the top's height over the separated reactants, with the site neutral, any molecule in the gas and any carrier at the band edge of Si, in eV", "methods_and_checks": ["Plane-wave PAW DFT, with waves that fade out about a cutoff of 510 eV and end at 561, the one k-point (¼, ¼, ¼) and 0.01 eV of Gaussian smearing. A learned potential proposed each route, and r²SCAN and HSE06 each relaxed its ends and its elastic band, unless a member's note says otherwise. The other hybrids are single points on HSE06's path, and the other functionals on r²SCAN's. Each member has its own lowest route, so the partner atoms can differ, as well as what the series changes. A route has a start and an end. Each is this route's own local minimum, with the reactants or the products side by side, and their lowest form can lie well under it. A site alone was relaxed once from the clean stack's structure, with no search for lower forms. Against 10 measured activation energies of H₂'s reaction with dangling bonds and of the H's loss, with zero-point terms, HSE06 was 0.35 eV off on average (16% of their size). That missed our marks, but beat predicting no change between like cases. The others' mean misses were: HISS 0.36 eV (17%), r²SCAN 0.39 eV (18%). At the Si and Ge of a channel, its barriers counted from H₂ in the gas were on average 0.33 eV too low (21%), and its energies to free an H atom 0.48 eV too high (18%). Some of the measured barriers count from H₂ dissolved in the oxide, which could move that first error by 0.1 eV (6%) either way. Those are all in Si, SiGe, SiC or SiO₂, and no other material's, passivant's or step's energy was checked."], "members": [{"member": "HCl", "HSE06": 0.43, "HISS": 0.51, "LC-ωPBE": 0.69, "r²SCAN": 0.19, "r²SCAN+rVV10": -0.06, "RPBE": 0.6}, {"member": "HF", "note": "In r²SCAN another route's end, with the products placed otherwise, lies 0.74 eV under this one's, so the barrier from there is that much higher.", "HSE06": 0.63, "HISS": 0.71, "LC-ωPBE": 0.67, "r²SCAN": 0.42, "r²SCAN+rVV10": 0.3, "RPBE": 0.69}, {"member": "H₂", "note": "In r²SCAN the program warned that an end may lie above its minimum, which would make the barrier from it too low. In r²SCAN another route's end, with the products placed otherwise, lies 0.54 eV under this one's, so the barrier from there is that much higher.", "HSE06": 0.45, "HISS": 0.47, "LC-ωPBE": 0.54, "r²SCAN": 0.42, "r²SCAN+rVV10": 0.34, "RPBE": 0.62}, {"member": "H₂O", "note": "In HSE06 and r²SCAN the step between the relaxed ends differs from its name, as Si138–O259 is bonded at both ends. In HSE06 and r²SCAN the H that is given off ends bonded to Si130, and not as a free atom.", "HSE06": 0.12, "HISS": 0.17, "LC-ωPBE": 0.35, "r²SCAN": -0.19, "r²SCAN+rVV10": -0.38, "RPBE": 0.37}, {"member": "NH₃", "note": "In HSE06 and r²SCAN the step between the relaxed ends differs from its name, as Si138–N259 is bonded at both ends. In r²SCAN another route's end, with the products placed otherwise, lies 0.15 eV under this one's, so the barrier from there is that much higher.", "HSE06": 0.15, "HISS": 0.15, "LC-ωPBE": 0.26, "r²SCAN": -0.15, "r²SCAN+rVV10": -0.38, "RPBE": 0.49}], "agreement": {"margin": 0.05, "all methods": {"on_each_member's_sign": {"agree": 2, "disagree": 3}, "on_each_pair's_order": {"agree": 6, "disagree": 2, "too_close_to_tell": 2}}, "HISS against HSE06": {"on_each_member's_sign": {"agree": 5, "disagree": 0}, "on_each_pair's_order": {"agree": 8, "disagree": 0, "too_close_to_tell": 2}, "mean_difference": 0.046, "mean_absolute_difference_as_percent_of_the_mean_size": 12.9, "mean_absolute_difference_in_changes_between_members_as_percent_of_their_mean_size": 16.7}, "LC-ωPBE against HSE06": {"on_each_member's_sign": {"agree": 5, "disagree": 0}, "on_each_pair's_order": {"agree": 7, "disagree": 0, "too_close_to_tell": 3}, "mean_difference": 0.146, "mean_absolute_difference_as_percent_of_the_mean_size": 41.0, "mean_absolute_difference_in_changes_between_members_as_percent_of_their_mean_size": 43.9}, "r²SCAN against HSE06": {"on_each_member's_sign": {"agree": 3, "disagree": 2}, "on_each_pair's_order": {"agree": 7, "disagree": 0, "too_close_to_tell": 3}, "mean_difference": -0.218, "mean_absolute_difference_as_percent_of_the_mean_size": 61.2, "mean_absolute_difference_in_changes_between_members_as_percent_of_their_mean_size": 49.2}, "r²SCAN+rVV10 against HSE06": {"on_each_member's_sign": {"agree": 2, "disagree": 3}, "on_each_pair's_order": {"agree": 7, "disagree": 0, "too_close_to_tell": 3}, "mean_difference": -0.392, "mean_absolute_difference_as_percent_of_the_mean_size": 110.1, "mean_absolute_difference_in_changes_between_members_as_percent_of_their_mean_size": 76.5}, "RPBE against HSE06": {"on_each_member's_sign": {"agree": 5, "disagree": 0}, "on_each_pair's_order": {"agree": 8, "disagree": 0, "too_close_to_tell": 2}, "mean_difference": 0.198, "mean_absolute_difference_as_percent_of_the_mean_size": 55.6, "mean_absolute_difference_in_changes_between_members_as_percent_of_their_mean_size": 48.5}}}, {"quantity": "the reaction energy between the separated reactants and products, in eV", "methods_and_checks": ["Plane-wave PAW DFT, with waves that fade out about a cutoff of 510 eV and end at 561, the one k-point (¼, ¼, ¼) and 0.01 eV of Gaussian smearing. A learned potential proposed each route, and r²SCAN and HSE06 each relaxed its ends and its elastic band, unless a member's note says otherwise. The other hybrids are single points on HSE06's path, and the other functionals on r²SCAN's. Each member has its own lowest route, so the partner atoms can differ, as well as what the series changes. A route has a start and an end. Each is this route's own local minimum, with the reactants or the products side by side, and their lowest form can lie well under it. A site alone was relaxed once from the clean stack's structure, with no search for lower forms. Against 10 measured activation energies of H₂'s reaction with dangling bonds and of the H's loss, with zero-point terms, HSE06 was 0.35 eV off on average (16% of their size). That missed our marks, but beat predicting no change between like cases. The others' mean misses were: HISS 0.36 eV (17%), r²SCAN 0.39 eV (18%). At the Si and Ge of a channel, its barriers counted from H₂ in the gas were on average 0.33 eV too low (21%), and its energies to free an H atom 0.48 eV too high (18%). Some of the measured barriers count from H₂ dissolved in the oxide, which could move that first error by 0.1 eV (6%) either way. Those are all in Si, SiGe, SiC or SiO₂, and no other material's, passivant's or step's energy was checked."], "members": [{"member": "HCl", "HSE06": -0.44, "HISS": -0.54, "LC-ωPBE": -0.47, "r²SCAN": -0.5, "r²SCAN+rVV10": -0.68, "RPBE": -0.07}, {"member": "HF", "note": "In r²SCAN another route's end, with the products placed otherwise, lies 0.74 eV under this one's, so the barrier from there is that much higher.", "HSE06": -1.07, "HISS": -1.22, "LC-ωPBE": -1.14, "r²SCAN": -1.13, "r²SCAN+rVV10": -1.18, "RPBE": -0.78}, {"member": "H₂", "note": "In r²SCAN the program warned that an end may lie above its minimum, which would make the barrier from it too low. In r²SCAN another route's end, with the products placed otherwise, lies 0.54 eV under this one's, so the barrier from there is that much higher.", "HSE06": 0.24, "HISS": 0.18, "LC-ωPBE": 0.21, "r²SCAN": 0.38, "r²SCAN+rVV10": 0.36, "RPBE": 0.46}], "agreement": {"margin": 0.05, "all methods": {"on_each_member's_sign": {"agree": 3, "disagree": 0}, "on_each_pair's_order": {"agree": 3, "disagree": 0}}, "HISS against HSE06": {"on_each_member's_sign": {"agree": 3, "disagree": 0}, "on_each_pair's_order": {"agree": 3, "disagree": 0}, "mean_difference": -0.103, "mean_absolute_difference_as_percent_of_the_mean_size": 17.7, "mean_absolute_difference_in_changes_between_members_as_percent_of_their_mean_size": 6.9}, "LC-ωPBE against HSE06": {"on_each_member's_sign": {"agree": 3, "disagree": 0}, "on_each_pair's_order": {"agree": 3, "disagree": 0}, "mean_difference": -0.0433, "mean_absolute_difference_as_percent_of_the_mean_size": 7.4, "mean_absolute_difference_in_changes_between_members_as_percent_of_their_mean_size": 3.1}, "r²SCAN against HSE06": {"on_each_member's_sign": {"agree": 3, "disagree": 0}, "on_each_pair's_order": {"agree": 3, "disagree": 0}, "mean_difference": 0.00667, "mean_absolute_difference_as_percent_of_the_mean_size": 14.9, "mean_absolute_difference_in_changes_between_members_as_percent_of_their_mean_size": 15.3}, "r²SCAN+rVV10 against HSE06": {"on_each_member's_sign": {"agree": 3, "disagree": 0}, "on_each_pair's_order": {"agree": 3, "disagree": 0}, "mean_difference": -0.0767, "mean_absolute_difference_as_percent_of_the_mean_size": 26.9, "mean_absolute_difference_in_changes_between_members_as_percent_of_their_mean_size": 27.5}, "RPBE against HSE06": {"on_each_member's_sign": {"agree": 3, "disagree": 0}, "on_each_pair's_order": {"agree": 3, "disagree": 0}, "mean_difference": 0.293, "mean_absolute_difference_as_percent_of_the_mean_size": 50.3, "mean_absolute_difference_in_changes_between_members_as_percent_of_their_mean_size": 11.5}}}]}